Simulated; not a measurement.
{"formula": "Zr2TiFe4As4", "space_group": "Pm", "property": "magnetic ground state among collinear orders", "method": {"name": "r²SCAN", "program": "dft", "known_error": "On metals of V to Ni other than oxides and halides in our tests, it told rightly whether a magnet has a net moment or is an antiferromagnet in 82 of 96, made strong magnets' net moments 14% too large on average, and gave moments to 13 of 22 that have no magnetic order. Its competing phases and elements may have used any of our builds. Put on one zero, their energies agreed within 0.13 meV per atom in nine of ten, but about one magnetic run in fifty ended in another state."}, "notes": ["The moments are spins alone, and a site's is that within a sphere whose radius is about 0.4 of its atom's shortest bond.", "A label such as Zr1 counts that element's sites, in the structure's order.", "r²SCAN puts the magnetic metals Cr, Fe and Co too low in energy beside many of their compounds, so one that has been made can seem unstable, most of all where that element is among its competing phases.", "Plain r²SCAN's moments in the antiferromagnetic metals that we tested were about right where the measured ones are large, but 1 to 2 μB too high where those are about 2 μB or less. Plain r²SCAN also gives moments, small or large, to many metals that have no magnetic order."], "caution": "Some of these results are doubtful; see the notes after them.", "structure": {"cell": {"a": 6.423, "b": 3.68, "c": 7.578, "beta": 90.5}, "sites": [["Zr", "1a", 0, 0, 0], ["Zr", "1b", 0.1036, 0.5, 0.3501], ["Ti", "1a", 0.5072, 0, 0.8492], ["Fe", "1a", 0.4271, 0, 0.2289], ["Fe", "1a", 0.944, 0, 0.6208], ["Fe", "1b", 0.179, 0.5, 0.7224], ["Fe", "1b", 0.6867, 0.5, 0.1234], ["As", "1a", 0.3349, 0, 0.5465], ["As", "1a", 0.7876, 0, 0.325], ["As", "1b", 0.3138, 0.5, 0.0297], ["As", "1b", 0.7861, 0.5, 0.791]], "relaxed_in": "r²SCAN", "starting_structure": "a calculated one from the Open Quantum Materials Database"}, "values": {"magnetic_order": "antiferromagnetic", "kind_of_order_is_decided_in_this_method": true, "net_moment_μB_per_formula_unit": 0.0, "site_moments_μB": {"Zr1": [0.17, -0.17], "Ti": [0.3, -0.3], "Fe1": [2.57, -2.57], "Fe2": [2.59, -2.59], "Fe3": [2.59, -2.59], "Fe4": [2.62, -2.62]}, "list_of_orders": [{"order": "the ground state's order (spins opposed in none of the Fe2–Fe3 pairs at 2.47 Å, all of the Fe1–Fe2 pairs at 4.36 Å, none of the Fe3–Fe4 pairs at 4.39 Å and none at 4.44 Å)", "energy_meV_per_magnetic_atom": -24}, {"order": "spins opposed in none of the Fe2–Fe3 pairs at 2.47 Å, all of the Fe1–Fe2 pairs at 4.36 Å, all of the Fe3–Fe4 pairs at 4.39 Å and all at 4.44 Å", "energy_meV_per_magnetic_atom": -13.5}, {"order": "parallel spins", "energy_meV_per_magnetic_atom": 0}, {"order": "spins opposed in all of the Fe2–Fe3 pairs at 2.47 Å, all of the Fe1–Fe2 pairs at 4.36 Å, none of the Fe3–Fe4 pairs at 4.39 Å and none at 4.44 Å", "energy_meV_per_magnetic_atom": 160}]}, "ground_state": {"method": "r²SCAN", "program": "dft", "energy_above_hull_meV_per_atom": 82}, "notes_on_the_results": {"notes": ["By their coarse meshes of k-points, the list's energies can be several meV off.", "Spins are parallel out to 3.68 Å, and opposed in all of the Fe1–Fe2 pairs at 4.31 Å and in none of the Fe3–Fe4 pairs at 4.40 Å.", "This is the lowest state found from 37 collinear starts. The list's distances and energies, per Fe, are from rougher runs with fewer k-points, on the structure relaxed from parallel spins. With the two compared states relaxed and with the full k-points, this state lies 29 meV per Fe below parallel spins. The list leaves out further states, from +0.5 up."]}}